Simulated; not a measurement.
{"formula": "Rb3W2Cl9", "space_group": "P6_3/mmc", "property": "effective masses", "method": {"name": "r²SCAN+U+rVV10 without spin–orbit coupling or phonons, as the bare bands' conductivity masses, averaged over each edge's carriers at 300 K", "program": "The DFT code and BoltzTraP2 26.3.1"}, "notes": ["A carrier's mass is the harmonic mean over directions.", "The distance to the next band is the least at one k-point, among the states within 0.1 eV of the edge.", "The masses are averaged over magnetic domains.", "Spin–orbit coupling on its heavy atoms can change the masses markedly.", "Spin–orbit coupling splits a degenerate valence top, and can make the holes' density-of-states mass lighter.", "The moments are held in their order, which a real crystal may have lost at 300 K. Another order, even of nearly the same energy, can halve or double a heavy mass.", "Values are capped at 50 mₑ. A heavier mass is only rough, and the interpolation's noise can make it far too light.", "These masses can depend strongly on the U, and with the same U two codes differed by a quarter in one of our tests. Real carriers in such a crystal may hop as small polarons, which are left out.", "The remaining notes are on the crystal's structure and ground state.", "The magnetic orders were compared without spin–orbit coupling, which is strong on W, and can change which is lowest.", "r²SCAN+U+rVV10 can choose the wrong magnetic order, or give one to a crystal that really has none."], "caution": "Some of these results are doubtful; see the notes after them.", "values": {"electron_mass_mₑ": 4.5, "electron_masses_by_direction_mₑ": {"in the ab plane": 4.2, "along c": 5.5}, "electron_density_of_states_mass_mₑ": 4.4, "effective_density_of_conduction_states_at_300_K_per_cm3": 2.3e+20, "distance_to_the_next_conduction_band_of_its_spin_eV": 0.0, "hole_mass_mₑ": 4.0, "hole_masses_by_direction_mₑ": {"in the ab plane": 2.7, "along c": "over 50"}, "hole_density_of_states_mass_mₑ": 7.1, "effective_density_of_valence_states_at_300_K_per_cm3": 4.8e+20, "distance_to_the_next_valence_band_of_its_spin_eV": 0.0}, "structure": {"cell": {"a": 7.056, "c": 17.546}, "sites": [["Rb", "2b", 0, 0, 0.25], ["Rb", "4f", "1/3", "2/3", 0.0697], ["W", "4f", "1/3", "2/3", 0.6651], ["Cl", "6h", 0.4993, 0.9986, 0.25], ["Cl", "12k", 0.1698, 0.3396, 0.5888]], "relaxed_in": "r²SCAN+U+rVV10 (U = 3 eV on W)", "starting_structure": "a calculated one from the Materials Cloud three-dimensional crystals database, as copied in the data set Massive Atomic Diversity"}, "ground_state": {"method": "r²SCAN+U+rVV10", "program": "dft", "energy_above_hull_meV_per_atom": 0, "magnetic_order": "antiferromagnetic"}, "notes_on_the_results": {"notes": ["Holes: 2.66 mₑ in the ab plane and over 930 along c, with a harmonic mean of 3.99. Their density-of-states mass, with all bands and valleys, is 7.14 mₑ. Two bands of one spin meet at the edge.", "The magnetic cell is twice as large as the crystal's primitive cell. That folds the bands, so the next band can be the same one, brought from another wavevector.", "The remaining notes are on the crystal's structure and ground state.", "The crystal's relaxation began in space group P6_3/m with 28 atoms in the primitive cell, and ended within 0.03 Å of the higher symmetry of space group P6_3/mmc.", "The lowest calculated mixture of competing phases rests on the fitted energy of W, with which that metal's compounds are usually off by 0.1 eV for each of its atoms, and seldom by over 0.3. Alloys and other metal-rich compounds of W are left out in r²SCAN+U+rVV10, and one of them might lower the mixture.", "The ground state's band edges weren't searched for again with spin–orbit coupling, so its gap with that may be too wide.", "The gap in r²SCAN+U+rVV10 may be too narrow, but a U on Mo or W can also open a gap in a crystal that is really a metal.", "A U works against bonds between atoms of Mo or W, and favours moments in their place: in our tests with r²SCAN, it removed the pairs of MoO₂'s measured structure, and took the real La₂Mo₂O₇ from 9 to 67 meV per atom above the hull. Here such atoms have moments and lie near enough to bond, so those moments, the structure and any gap may be false, and the crystal may seem more stable than it is."], "on_the_method": {"known_error": "We have no test on magnets or on bands as narrow as its electrons' and holes', whose masses depend strongly on the functional and the U, and whose real carriers often hop as small polarons."}}, "run_times": {"this_property": ["r²SCAN+U+rVV10 single point with band energies, 8 runs (56 atoms, 36 k-points, spin-polarised): from 66 s (bands at 1 k-point) to 8.4 min (bands at 160 k-points) on 16 vCPUs (AMD EPYC), summing to 42 min.", "BoltzTraP2, band interpolation and Boltzmann transport (56 atoms, 60 bands, 138 irreducible k-points): 6 s on 4 vCPUs (AMD EPYC).", "Together these used 11 vCPU-hours."]}}